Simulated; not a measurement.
{"formula": "GdB6", "space_group": "Pm-3m", "property": "the thermal expansion, the Grüneisen parameter, and the volume and bulk modulus when warm", "method": {"name": "quasi-harmonic phonons, starting from the crystal as relaxed in r²SCAN", "program": "The DFT code; the learned potential PET-OMat", "settings": {"functional": "r2SCAN", "axes": false}, "run_in": "r²SCAN", "by_quantity": ["bulk modulus: r²SCAN, Reuss's bound at 300 K", "Grüneisen parameter, linear thermal expansion: r²SCAN, quasi-harmonic to first order, at 300 K", "heat capacity: r²SCAN, quasi-harmonic to first order, at constant pressure, with the electrons' part, if any, at 300 K", "mean linear thermal expansion: r²SCAN, quasi-harmonic to first order"], "in_general": "Phonons at a few wavevectors are calculated with the crystal pulled and pushed, after relaxing it in the chosen functional. Grüneisen's relation gives the expansion, at the volume of 0 K. Further anharmonicity and magnetic disorder are left out. For 50 simple crystals at 300 K, PBEsol and r²SCAN were typically 5–10% off measurement, and one time in ten a quarter off (Adachi, 2009; Corruccini and Gniewek, 1961; others). The DFT code gives the forces and stresses. Our own scripts take the compliance and the phonons by finite differences, and sum over the modes. Learned potentials, on structures that they relaxed, usually guide the choice of wavevectors and swelling.", "caveats": ["Learned potentials only chose its wavevectors and screened its stability.", "This first-order formula was chosen here over the full quasi-harmonic one because it matched measured expansions better, and this crystal may have been among those compared."]}, "values": {"mean_linear_thermal_expansion_at_300_K_by_r²SCAN_in_10⁻⁶/K": 7.0, "mean_linear_thermal_expansion_from_300_to_1000_K_by_r²SCAN_in_10⁻⁶/K": 9.1, "mean_Grüneisen_parameter_at_300_K_by_r²SCAN": 1.58, "thermal_pressure_coefficient_at_300_K_by_r²SCAN_in_MPa/K": 3.61, "Reuss_bulk_modulus_at_300_K_by_r²SCAN_in_GPa": "170.3 (and 178.0 at 0 K without vibrations)", "heat_capacity_at_constant_pressure_at_300_K_by_r²SCAN_in_J/(K·mol_of_atoms)": 13.9, "volume_at_300_K_with_vibrations_by_r²SCAN_in_Å³_per_atom": "9.99 (and 9.85 without them)", "mean_linear_thermal_expansion_at_300_K_in_the_full_quasi-harmonic_approximation_by_r²SCAN_in_10⁻⁶/K": 7.3, "share_of_the_positive_part_of_the_expansion_at_300_K_that_modes_with_a_negative_Grüneisen_parameter_cancel_by_r²SCAN_in_%": 1}, "structure": {"cell": {"a": 4.1}, "sites": [["Gd", "1a", 0, 0, 0], ["B", "6f", 0.1991, 0.5, 0.5]], "relaxed_in": "r²SCAN", "starting_structure": "a measured one from the Crystallography Open Database"}, "notes_on_the_results": {"notes": ["Thermal expansion, quasi-harmonic to first order, in the DFT code with r²SCAN. The phonons are frozen waves at 6 special wavevectors, in supercells of up to 42 atoms, with the crystal pulled and pushed by up to 0.8%. As a check, a set that samples the zone more coarsely (2 special wavevectors, in supercells of up to 28 atoms) gives a mean coefficient of 7.0 × 10⁻⁶/K and a mean Grüneisen parameter of 1.59. Both sets were chosen by the learned potential PET-OMat, which gives 11.0 × 10⁻⁶/K for the mean coefficient, on a structure that the potential relaxed and DFT didn't.", "At 300 K the mean linear coefficient is 7.0 × 10⁻⁶/K. The mean coefficient is 4.6 at 100 K, 5.8 at 200 K, 7.9 at 400 K, 8.6 at 500 K, 9.5 at 700 K, 10.1 at 1000 K and 10.4 at 1300 K, and averages 9.1 from 300 to 1000 K. The modes and the stiffness are kept as at 0 K, so a real crystal's coefficient usually rises further when hot.", "At 300 K the coefficient is the mean Grüneisen parameter, 1.58, times the heat capacity, 2.29 J/(K cm³), over three times the bulk modulus, 172.5 GPa by Reuss's bound, all at the volume that zero-point motion gives at 0 K. The first two multiply to the thermal pressure coefficient, by which the pressure rises at fixed volume: 3.61 MPa/K. The full quasi-harmonic approximation, which lets the crystal soften as it swells and here, as a simplification, takes each frequency as a straight line in the strain, gives 7.3 × 10⁻⁶/K, which is no surer.", "The lowest third of the modes, at 213 cm⁻¹ on average and with 57% of their kinetic energy on B, have a Grüneisen parameter of 2.20, and add 5.2 × 10⁻⁶/K to the mean coefficient. For the middle third (598 cm⁻¹, 100% on B) those are 0.75 and 1.1, and for the highest (998 cm⁻¹, 100% on B) 1.05 and 0.6. In the coarser set of wavevectors the parameters differ from these by up to 0.06, and the frequencies by up to 2%. The electrons add 0.1 × 10⁻⁶/K to the mean coefficient. Modes with a negative Grüneisen parameter cancel under 1% of what the rest adds. In the coarser set that share is 0%.", "Zero-point motion changes the static crystal's volume by +1.06%, and warming to 300 K by a further +0.43%, which makes 9.99 Å³ per atom. That takes the bulk modulus from the static crystal's 178.0 GPa to 170.3. The heat capacity at 300 K is 13.7 J/(K·mol of atoms) at constant volume, and 13.9 at constant pressure. Of each, 0.1 is the electrons'.", "The calculated modes' frequencies follow, in cm⁻¹ at the volume of 0 K, with each one's Grüneisen parameter under an even pressure in brackets. At q = (1/6, 1/6, 0), which stands for 14.8% of the zone: 46 (2.79), 64 (3.63), 67 (2.76), 156 (1.73), 232 (1.43), 267 (1.33), 473 (0.79), 487 (0.81), 523 (1.14), 549 (0.04), 570 (0.44), 587 (0.31), 713 (1.01), 714 (1.02), 720 (1.05), 869 (0.96), 888 (1.03), 899 (0.99), 1167 (1.31), 1170 (1.32), 1293 (1.40). At q = (1/2, 1/6, 0), which stands for 14.8% of the zone: 59 (5.35), 59 (4.34), 62 (3.99), 233 (0.64), 313 (0.94), 352 (0.28), 417 (0.02), 478 (1.11), 522 (0.43), 543 (1.00), 556 (0.87), 590 (0.44), 711 (1.02), 724 (1.06), 732 (1.09), 825 (0.85), 917 (0.95), 933 (0.91), 1162 (1.31), 1185 (1.39), 1258 (1.40). At M, which stands for 3.7% of the zone: 54 (5.21), 2 × 72 (3.53), 219 (−0.77), 295 (0.19), 2 × 424 (0.07), 2 × 486 (1.22), 596 (0.68), 2 × 605 (0.67), 2 × 719 (1.06), 724 (1.21), 769 (0.77), 895 (0.99), 963 (0.85), 2 × 1191 (1.36), 1223 (1.37). At q = (1/3, 1/6, 1/6), which stands for 29.6% of the zone: 60 (4.63), 64 (3.65), 67 (3.64), 270 (0.86), 284 (0.79), 372 (0.90), 405 (0.46), 481 (0.54), 504 (0.40), 551 (0.81), 563 (0.72), 595 (0.51), 714 (1.06), 724 (1.08), 724 (1.10), 844 (0.88), 896 (0.89), 929 (0.99), 1168 (1.32), 1180 (1.36), 1263 (1.40). At q = (1/2, 1/3, 1/6), which stands for 29.6% of the zone: 60 (4.44), 65 (3.90), 67 (3.99), 264 (−0.17), 323 (0.52), 358 (0.25), 410 (0.61), 498 (0.51), 532 (0.84), 575 (0.74), 583 (0.75), 596 (0.65), 714 (1.11), 721 (1.10), 729 (1.19), 796 (0.80), 882 (0.88), 957 (0.96), 1180 (1.33), 1191 (1.36), 1230 (1.38). At q = (1/2, 1/2, 1/3), which stands for 7.4% of the zone: 66 (4.04), 2 × 69 (3.92), 219 (−0.79), 2 × 265 (−0.21), 526 (0.58), 2 × 588 (0.73), 601 (0.71), 2 × 609 (0.67), 714 (1.28), 2 × 715 (1.22), 765 (0.76), 815 (0.80), 973 (1.09), 2 × 1200 (1.33), 1209 (1.34). Here q is in the reciprocal axes of the conventional cell.", "In DFT the crystal is stable at the wavevectors that were calculated, near the volume that zero-point motion gives it, and hasn't been tested elsewhere. The electrons are smeared by 0.25 eV, which can hide an instability that comes from states near the Fermi level. The crystal is stable throughout the zone in the learned potential PET-OMat, on a structure that the potential relaxed and DFT didn't. Left out are defects, melting and other changes of phase, and any anharmonicity beyond the modes' shift with strain. The spins keep their order at 0 K, so what its loss does to the volume, which makes Invar and other magnets shrink, is left out too."]}, "run_times": {"this_calculation": ["The learned potential PET-OMat, relaxation, and quasi-harmonic phonons in supercells (7-atom unit cell): 57 s on 4 vCPUs (AMD EPYC).", "r²SCAN single point, 76 runs (spin-polarised): from 12 s (14 atoms, 648 k-points) to 5.2 min (42 atoms, 72 k-points) on 16 vCPUs, summing to 2.1 h.", "Together these used 33 vCPU-hours."]}}